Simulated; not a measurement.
{"material": "amorphous Si₅₁B₄₉ oxide", "nominal_atomic_percent": {"B": 17.79, "O": 63.7, "Si": 18.51}, "how_its_cells_were_made": "The learned potential PET-MAD-S 1.6 cooled 6 melts of about 101 atoms (starting temperature 4200 to 4500 K) at 110 to 120 K/ps, with its pressure corrected to DFT's, to 45% of their starting temperature, and then to 300 K in a few ps. VASP, in r²SCAN+rVV10 without spin, then relaxed each glass's atoms and volume at 0 K. Springs kept the hot anions from pairing. So fast a quench leaves more disorder than a real glass has, and the composition may really crystallise or unmix.", "cell": "Number 6 of 6. One cell's values scatter about the glass's.", "atoms_in_the_cell": {"B": 18, "O": 63, "Si": 18}, "structure": {"method": "A learned potential's quench, last relaxed in r²SCAN+rVV10 by our DFT code.", "cubic_cell_side_angstrom": 11.407, "positions_angstrom": {"B": [[1.79, 3.39, 6.31], [10.28, 0.63, 3.69], [9.15, 2.52, 4.66], [1.61, 7.74, 3.93], [0.9, 8.36, 6.15], [7.43, 6.27, 11.33], [7.92, 2.83, 2.58], [1.98, 10.63, 1.93], [9.92, 8.44, 5.51], [0.29, 9.07, 1.03], [10.15, 9.82, 8.73], [7.68, 10.13, 0.91], [7.37, 4.98, 9.14], [6.75, 6.31, 7.01], [6.37, 2.88, 0.69], [0.15, 3.78, 8.22], [0.85, 9.32, 9.9], [9.76, 3.22, 6.85]], "O": [[4.25, 10.49, 5.1], [3.15, 10.46, 7.53], [6.45, 4.78, 3.36], [7.7, 1.15, 8.8], [4.41, 5.93, 2.18], [7.15, 6.02, 8.29], [10.48, 4.2, 7.47], [9.79, 7.98, 4.24], [1.65, 0.28, 1.12], [0.02, 2.16, 0.39], [6.78, 9.29, 1.6], [9.63, 10.92, 8.17], [1.79, 8.21, 7.17], [10.96, 8.18, 6.37], [9.38, 8.77, 9.14], [8.74, 3.81, 2.07], [0.64, 7.09, 3.22], [0.99, 3.51, 5.2], [2.35, 4.75, 3.32], [2.78, 10.79, 3.0], [5.31, 11.26, 2.76], [3.12, 3.14, 6.18], [8.13, 7.37, 10.95], [8.08, 2.33, 3.83], [4.69, 1.1, 6.7], [11.14, 4.29, 3.05], [5.59, 3.21, 5.34], [6.69, 8.74, 9.23], [9.69, 10.92, 4.19], [1.42, 9.4, 1.74], [1.31, 8.68, 4.88], [9.77, 1.98, 7.44], [6.79, 5.42, 5.98], [9.7, 6.28, 2.27], [4.41, 5.5, 4.79], [0.09, 3.62, 9.57], [6.95, 2.31, 1.79], [8.91, 9.23, 6.0], [10.28, 1.78, 4.44], [10.91, 0.57, 2.49], [5.74, 10.11, 7.23], [7.18, 10.25, 4.23], [5.56, 3.96, 0.9], [0.11, 9.8, 8.86], [2.9, 7.34, 3.78], [10.59, 8.65, 1.72], [6.58, 2.36, 10.85], [0.22, 9.13, 11.09], [6.29, 7.58, 6.81], [2.17, 9.06, 9.65], [1.41, 2.38, 2.72], [7.37, 5.18, 10.5], [3.88, 1.51, 4.23], [9.09, 3.42, 5.68], [7.9, 11.23, 1.74], [4.24, 8.22, 8.31], [10.52, 4.58, 0.41], [6.85, 6.22, 1.15], [7.54, 3.7, 8.72], [8.15, 9.98, 11.07], [9.2, 2.63, 10.49], [1.34, 3.52, 7.6], [8.1, 0.33, 6.23]], "Si": [[4.05, 11.37, 3.76], [0.64, 1.42, 1.67], [10.04, 4.74, 1.96], [4.33, 2.25, 5.61], [1.14, 3.72, 3.59], [5.84, 4.74, 4.87], [6.74, 10.54, 2.71], [5.83, 5.22, 1.9], [10.64, 3.25, 10.89], [5.77, 8.64, 7.92], [8.76, 0.73, 7.65], [7.76, 2.45, 9.76], [4.46, 10.91, 6.65], [3.49, 5.87, 3.51], [10.52, 7.52, 2.88], [2.82, 8.99, 8.15], [8.07, 8.7, 10.07], [8.45, 10.55, 5.17]]}}, "density": {"method": "The volume that VASP's r²SCAN+rVV10 gave after the learned potential's quench.", "known_error": "It was 4% from the measured density (root mean square) in 45 oxide glasses and dense films.", "caution": "Some of these results are doubtful; see the notes after them.", "g_per_cm3": 1.91, "notes_on_the_results": {"caution": ["In this cell, 11% of the volume lies over 2.2 Å from any atom, where silica's cells have under 10%. Such holes can put the density, the conductivity and the dielectric constants far under a dense film's."]}}, "thermal_conductivity": {"method": "Calculated by the harmonic theory of Allen and Feldman, in r²SCAN+rVV10 without spin, by our plane-wave PAW DFT code. That relaxed the cell's atoms again at its volume, to 0.003 eV/Å, and found its force constants by perturbation theory, at 500 eV and Γ. They were interpolated to 4×4×4 wavevectors, with the long-ranged forces of the Born charges. A mode's diffusivity sums its couplings to the others by the heat flux, and we gave that sum's delta function a Gaussian's standard deviation of 1.8 meV, which is four spacings of the lower half of the modes. The modes have Bose–Einstein statistics, and the structure is frozen at every temperature. Anharmonicity, the long free paths of sound waves, any electrons' heat and a film's interfaces are left out.", "known_error": "It usually reads low, and it failed its check on films. For about 55 bulk oxide glasses at room temperature, it gave a median 0.8 of the measured value, and 0.65 to 1.1 for eight in ten. About a quarter of those were measured as diffusivities, which we multiplied by our own heat capacities. For 19 oxide and nitride films the median was 0.8 too, but that range was 0.5 to 1.6, and it predicted the changes between one laboratory's films no better than assuming none. In–Zn and In–Ga–Zn oxides read 0.45 to 0.75, and no oxide of Hf or Zr could be checked. Other temperatures are nearly unchecked, and the cold values can be much lower still, as Si₃N₄'s was at 100 K.", "at_300_k_w_per_m_k": 0.682, "along_x_y_and_z_at_300_k_w_per_m_k": [0.582, 0.562, 0.903], "by_temperature_w_per_m_k": {"100 K": 0.35, "150 K": 0.47, "200 K": 0.559, "250 K": 0.628, "300 K": 0.682, "400 K": 0.764, "500 K": 0.82, "600 K": 0.86}}, "dielectric_response": {"method": "Perturbation theory in r²SCAN+rVV10 by our DFT code, on a shifted 2×2×2 mesh, with the ions' part from the harmonic modes at Γ. One soft mode can dominate that part in a cell.", "known_error": "These weren't themselves checked against measurements. In 356 oxide cells both constants were a median 2% above those of a method in VASP, whose static constant erred by about 25% against measured oxides. That one was 1.6 to 1.8 times too high for five of nine films with much La or Zr, and only 0.4 to 0.6 of the four highest measured constants, those of Nb₂O₅, SrTa₂O₆, LaLuO₃ and a bismuth borate.", "electronic_dielectric_constant": 2.04, "static_dielectric_constant": 3.32, "mean_born_charges_e": {"B": 2.21, "O": -1.54, "Si": 3.2}}, "run_times": ["r²SCAN+rVV10 relaxation, perturbation theory with a field and Allen–Feldman sums in our DFT code (99 atoms): 753 s on 16 vCPUs (AMD EPYC)."]}